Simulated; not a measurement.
{"property": "capture of carriers at a defect's level", "host": "β-Ga₂O₃", "formula": "Ga2O3", "space_group": "C2/m", "defect": "Te on a site of O", "symbol": "Te_O", "level": "(+2/+1)", "lies_on": "site 1 of O's 3 kinds (3 Ga at a mean 1.91 Å in the crystal)", "series": ["Capture at the levels of Te_O in β-Ga₂O₃", "Capture at the (+2/+1) level of Te_O in β-Ga₂O₃, alone and with a neighbouring defect", "Capture at the (+2/+1) level of defects on a site of O in β-Ga₂O₃", "Capture at the (+2/+1) level of Te on an anion's site, in several hosts"], "method": "Every value is calculated by DFT, and not measured, in our plane-wave PAW DFT code. Each is under its method's name: the screened hybrid HSE06; DD-r²SCAN, which is r²SCAN with a share of 1/ε∞ = 0.265 of unscreened exact exchange; the middle-range hybrid HISS; or plain r²SCAN, whose gap is too narrow. The cell has 170 sites, on r²SCAN's lattice, with one mean-value k-point and smooth cutoffs centred on 510 eV (HSE06 and HISS) and 540 eV (DD-r²SCAN and r²SCAN). Each charge's start came from a search of many sites, shapes and spins in r²SCAN and HSE06. HSE06 relaxed those starts. To find two states that a downhill path joins, one charge's structure is then given the other charge and relaxed. Each method relaxed both states at those spins, and followed each along the line through the minima, with closed shells kept unpolarised. Lower electronic states were searched for at both minima's structures, and not at the other points. The points take a looser SCF tolerance than the default, which moved a test's energy by under 0.2 meV. Where the carrier leaves its orbital on the defect, the difference of the two curves is extended as a straight line. Levels have Kumagai and Oba's correction (Phys. Rev. B 89, 195205), and count from that method's own band edges. The ions beyond the cell are added, as a second vibration that a point charge displaces, to the relaxation energies, Huang–Rhys factors, light, barriers and cross-sections. Cross-sections follow Alkauskas, Yan and Van de Walle (Phys. Rev. B 90, 075202), on each method's anharmonic curves. All take HSE06's electron–phonon coupling with the bands within 26 meV of the edge, uncorrected for the cell's charge, and a point charge's Sommerfeld factor at HSE06's harmonic mean mass. That analysis is by our own code. There is no spin–orbit coupling, dispersion term, vibrational entropy or narrowing of the gap by vibrations.", "lab_check": {"result": "This kind missed most of the marks that were set before it was compared with measurements. Only its levels passed. The figures are HSE06's, mostly for Si, Ge and GaN, and no gate oxide or silicon nitride was checked.", "levels": "Passed in HSE06 and DD-r²SCAN, and missed in the other two. 55 of 57 were found, and missed by 0.13 eV on average (10% of the gap), and by up to 0.67. DD-r²SCAN's missed by 0.13, HISS's by 0.18 and r²SCAN's by 0.28. Differences within a host missed by 0.14 eV, which is 90% of their mean size, though those over 0.2 eV had the right sign in 93% of pairs. The only three in oxides (Ga₂O₃ and ZnO) were all about 0.4 eV too shallow (34 to 71% of their depth). HSE06's gaps of GaN and AlN are 8% too narrow, and the other hybrids' 5 to 16% too wide. Oxides' gaps may be further off.", "relaxation_energies": "Missed. 20 were too large by 0.17 eV on average (53% of the measured mean), as an offset and not a factor, and the other hybrids' were larger still. In GaN about 0.07 eV of that comes from how the measured ones are defined. Changes within a host were good to 28%, and those over 0.1 eV had the right sign in 96% of pairs. Ten phonon energies were 37% too low, largely as they leave out the ions beyond the cell.", "light": "Missed. All 16 energies were too low, by 0.45 eV on average (17%; DD-r²SCAN's missed by 12% and HISS's by 11%) and by up to 1.3 in ZnO, though changes over 0.2 eV within a host all had the right sign. Ten widths in GaN were within 11% on average, but their order was unreliable.", "cross_sections": "Missed badly. 30 of 44 got a value. The 16 that release under three times their relaxation energy were off by a median factor of 10, and by up to 10⁵. The other 14 were off by a median factor of about 6,000, and by up to 10¹⁰ or more, nearly all too low, as were all 7 at attractive centres.", "barriers": "Missed. The cross-sections' own had a value for only 11, which missed by 0.02 eV on average, or as much as their size. Of the 16 classical barriers on the curves, 8 were under 0.1 eV, and the rest were 0.12 to 2.3 eV. So a high barrier or a small cross-section here doesn't show that the real capture is slow."}, "known_error": "A random sample, of 69 levels of 25 defects, was repeated in HSE06 in a cell about twice as large, at one k-point. In gaps over 2 eV the levels moved by 0.3% of the gap on average, the relaxation energies by 1.5% of their mean and the barriers by 5% of theirs. In narrower gaps those were 1.3%, 7% and 27%, the last mostly in a few cases. Cross-sections typically moved under twofold, but at worst by over 10⁵ (in Ge). By the later, fuller set of those repeats, about one in nine distances between the minima, and one in seven Huang–Rhys factors, moved by 10% or more. Searching 26 crossings in all coordinates changed their barriers by about 20% of their mean, and lowered 5 by over 0.1 eV. In a small cell, VASP's HSE06 repeated 172 sums of the two relaxation energies to 0.3% of their mean in the wider gaps, and to 0.5% in the narrower. In one more it ended in another electronic state, and was 55% higher. A barrier that rests on an extended curve is rough. Searching 47 defects again, with three times the random moves, found a state that was over 0.1 eV lower at 5 of their 154 stable charges (3%), all in oxides.", "definitions": "Q is the mass-weighted distance along the straight line from the higher charge's minimum (x = 0) to the lower's (x = 1). A charge's relaxation energy is its energy at the other's structure above its own minimum. Its phonon energy is from the cell's curvature along Q about that minimum, and its Huang–Rhys factor counts the phonons in its relaxation. A barrier on the curves is the least classical energy at which the two states meet, with the carrier at its band's edge. Tunnelling or a crossing off the line can make a real activation energy far lower, and a repulsive centre's field adds to it. Marcus's is (released − λ)²/4λ, for the mean relaxation energy λ, where the two are within twofold. A capture is inverted if it releases more than the final charge's relaxation energy. Light's energies are vertical ones, between the level and that band's edge. They're given where they lie in the gap and both charges keep the carrier on the defect, and don't show that it glows. A width is at half height, for a Gaussian. It takes one vibration along the line for all those in the cell, and so is narrower than they would give wherever soft and stiff ones both take part. A cross-section is for direct capture by many phonons alone, into one final structure, and is the coefficient over √(3kT/m), with the density-of-states mass. It leaves out capture through excited or hydrogen-like states, other vibrations, Auger capture and light, so a real one can be far larger. The carrier is taken to be in its band, though many oxides trap holes by themselves. A host's atom between the sites, with an empty site beside it, has sometimes just swung aside by about 1 Å, with its bonds whole. A small v is a vacancy.", "notes_with_values_in_HSE06_unless_they_name_another_method": ["In this host HSE06 traps a hole with no defect, about 0.24 eV from its band's edge. So a defect binds one only by as much as its level is deeper than that.", "Some of these results are doubtful; see the notes after them."], "band_gap_eV": {"HSE06": 4.21, "DD-r²SCAN": 5.54, "HISS": 5.39, "r²SCAN": 3.02}, "level_above_valence_band_eV": {"HSE06": 2.31, "DD-r²SCAN": 2.91, "HISS": 2.97, "r²SCAN": 1.34}, "distance_between_the_minima_u½Å": {"HSE06": 4.74, "DD-r²SCAN": 4.96, "HISS": 5.05, "r²SCAN": 4.56}, "longest_move_of_an_atom_Å": {"HSE06": 0.6, "DD-r²SCAN": 0.63, "HISS": 0.64, "r²SCAN": 0.58}, "part_of_each_relaxation_energy_from_ions_beyond_the_cell_eV": 0.3, "states": [{"charge": 2, "net_spin_μB": 0, "structure_in_HSE06": "One Te lies 0.65 Å from a 3-fold site of O, with 1 O at 2.02 Å and 4 Ga at 2.53 to 3.09 Å. Of the host's other atoms, these have drawn together: Ga–Ga from 3.61 to 2.81 Å. Of the host's other atoms, these have drawn apart: Ga–O from 1.94 to 2.67 Å.", "relaxation_energy_eV": {"HSE06": 1.78, "DD-r²SCAN": 1.97, "HISS": 2.12, "r²SCAN": 1.44}, "phonon_energy_meV": {"HSE06": 41, "DD-r²SCAN": 44, "HISS": 45, "r²SCAN": 38}, "Huang_Rhys_factor": {"HSE06": 40.0, "DD-r²SCAN": 42.0, "HISS": 44.0, "r²SCAN": 34.0}}, {"charge": 1, "net_spin_μB": 1, "structure_in_HSE06": "One Te lies 0.52 Å from a 3-fold site of O, with 4 Ga at 2.51 to 3.12 Å and 8 O at 2.73 to 3.10 Å. Of the host's other atoms, these have drawn together: Ga–Ga from 3.61 to 2.87 Å. Only an atom's twelve nearest neighbours are counted, and others may be as near as the last.", "relaxation_is_a_rough_one_from_an_extended_curve_in": "r²SCAN", "relaxation_energy_eV": {"HSE06": 1.8, "DD-r²SCAN": 2.0, "HISS": 2.02, "r²SCAN": 1.75}, "phonon_energy_meV": {"HSE06": 31, "DD-r²SCAN": 32, "HISS": 32, "r²SCAN": 31}, "Huang_Rhys_factor": {"HSE06": 52.0, "DD-r²SCAN": 57.0, "HISS": 58.0, "r²SCAN": 51.0}}], "electron_capture": {"reaction": "Te_O(+2) + e⁻ → Te_O(+1)", "centre": "attractive", "energy_released_eV": {"HSE06": 1.9, "DD-r²SCAN": 2.63, "HISS": 2.42, "r²SCAN": 1.68}, "barrier_rests_on_an_extended_curve_in": "HSE06, DD-r²SCAN, HISS and r²SCAN", "barrier_on_the_curves_eV": {"HSE06": 0.0, "HISS": 0.04, "r²SCAN": 0.0}, "Marcus's_barrier_eV": {"HSE06": 0.0, "DD-r²SCAN": 0.05, "HISS": 0.01, "r²SCAN": 0.0}, "emitted_light_eV": {"HSE06": 0.1, "DD-r²SCAN": 0.63, "HISS": 0.4}, "absorbed_light_that_frees_the_carrier_eV": {"HSE06": 3.67, "DD-r²SCAN": 4.6, "HISS": 4.54}, "doubts_on_the_cross_section": "The coupling along the line is very weak, as it is where symmetry forbids it, so other vibrations, or a band just past the edge, may carry the capture. An attractive centre often captures much faster through its hydrogen-like states.", "direct_multiphonon_cross_section_at_300_K_cm²": {"HSE06": 3.3e-15, "DD-r²SCAN": 2.7e-16, "HISS": 1.3e-15, "r²SCAN": 3e-15}, "its_range_among_the_hybrids_in_decades": 1.1, "in_HSE06": {"coupling_eV_per_u½Å": 0.0029, "coupling_taken_at": "Te_O(+1)", "Sommerfeld_factor_at_300_K": 15.0, "coefficient_at_300_K_cm³_per_s": 7.4e-08, "cross_section_cm²": {"150 K": 7e-15, "450 K": 2e-15}, "its_activation_energy_near_300_K_eV": -0.03}}, "hole_capture": {"reaction": "Te_O(+1) + h⁺ → Te_O(+2)", "centre": "repulsive", "energy_released_eV": {"HSE06": 2.31, "DD-r²SCAN": 2.91, "HISS": 2.97, "r²SCAN": 1.34}, "barrier_on_the_curves_eV": {"DD-r²SCAN": "not found, as the level stops moving", "HISS": "not found, as the level stops moving", "r²SCAN": 0.0}, "Marcus's_barrier_eV": {"HSE06": 0.04, "DD-r²SCAN": 0.11, "HISS": 0.1, "r²SCAN": 0.01}, "emitted_light_eV": {"HSE06": 0.53, "DD-r²SCAN": 0.94, "HISS": 0.85}, "its_width_at_0_K_eV": {"HSE06": 0.41, "DD-r²SCAN": 0.41, "HISS": 0.42}, "absorbed_light_that_frees_the_carrier_eV": {"HSE06": 4.11, "DD-r²SCAN": 4.91, "HISS": 4.99}, "doubts_on_the_cross_section": "With the coupling at Te_O(+1) instead, HSE06 gives 7.9e-23 cm². A point charge overstates the repulsion of so heavy or weakly screened a carrier.", "direct_multiphonon_cross_section_at_300_K_cm²": {"HSE06": 1e-20, "r²SCAN": 3.1e-19}, "in_HSE06": {"coupling_eV_per_u½Å": 0.014, "coupling_taken_at": "Te_O(+2)", "Sommerfeld_factor_at_300_K": 1.4e-05, "coefficient_at_300_K_cm³_per_s": 6.2e-14, "cross_section_cm²": {"150 K": 2.6e-22, "450 K": 7.1e-20}, "its_activation_energy_near_300_K_eV": 0.13}}, "agreement_between_methods": {"the_level_lies": {"in the gap's upper half": "HSE06, DD-r²SCAN and HISS", "in the gap's lower half": "r²SCAN"}, "the_lower_barrier_on_the_curves_is": {"the electron's": "HSE06", "neither, within 0.05 eV or both too high": "r²SCAN"}, "the_electron's_capture_is": {"inverted": "HSE06, DD-r²SCAN and HISS", "not inverted": "r²SCAN"}, "the_hole's_capture_is": {"inverted": "HSE06, DD-r²SCAN and HISS", "not inverted": "r²SCAN"}, "range_of_λ_among_the_hybrids_as_percent_of_its_mean": 15}, "atoms_in_HSE06": {"orbital_that_takes_the_carrier": "By Löwdin's projections at x = 0.5 and one k-point, which can make like atoms differ, it has 50% on Te1 (mostly p) and 18% on O1 (mostly p), and 2% on the half of the atoms that is furthest from the defect.", "bonds_and_near_distances_that_change_most_Å_from_+2_to_+1": ["O1–Te1 2.016 → 2.753", "Ga4–O1 2.666 → 1.954", "Ga1–Te1 2.717 → 2.522", "Ga3–O1 2.091 → 1.970", "Ga4–O3 1.932 → 2.047", "Ga3–Te1 3.159 → 3.257"], "columns": "atom | place at x = 0, in Å from the defect's middle | move to x = 1, in Å | moments at x = 0 and 1, in μB | Bader charges likewise", "nearest_atoms": ["Te1 | 0.00 0.00 0.00 | -0.07 0.15 0.09 | 0.00 0.53 | 0.27 -0.22", "O1 | 1.70 -0.97 -0.49 | 0.36 -0.39 -0.29 | 0.00 0.08 | -1.25 -1.32", "Ga1 | -0.81 1.84 1.83 | -0.05 0.02 -0.06 | 0.00 0.02 | 1.94 1.87", "O2 | 2.07 1.72 -0.80 | -0.04 -0.09 0.02 | 0.00 0.10 | -1.33 -1.32", "Ga2 | 2.51 -1.33 1.21 | -0.05 -0.06 -0.17 | 0.00 0.01 | 1.97 1.96", "Ga3 | 2.40 0.25 -2.04 | 0.01 -0.11 0.02 | 0.00 0.01 | 2.05 2.05", "Ga4 | 2.33 -3.01 -2.09 | -0.01 0.10 0.14 | 0.00 0.01 | 2.03 2.05", "O3 | 2.47 -4.43 -3.39 | 0.00 0.04 0.05 | 0.00 0.00 | -1.35 -1.34"]}, "curves_in_HSE06": {"columns": "x | Q in u½Å | the cell's energy in eV above its own minimum, of Te_O(+2) | of Te_O(+1). Brackets mark a point that the curve leaves out, as one charge's electrons are changing their state there or before it, and a dash one that wasn't obtained.", "points": ["-0.56 | -2.67 | 2.661 | –", "-0.45 | -2.12 | 1.452 | –", "-0.32 | -1.52 | 0.641 | –", "-0.21 | -0.98 | 0.233 | (2.119)", "0.00 | 0.00 | 0.000 | 1.500", "0.17 | 0.79 | 0.100 | 1.023", "0.33 | 1.58 | 0.336 | 0.646", "0.50 | 2.37 | 0.632 | 0.370", "0.67 | 3.16 | 0.939 | 0.176", "0.83 | 3.95 | 1.223 | 0.051", "1.00 | 4.74 | 1.478 | 0.000", "1.29 | 6.11 | 2.088 | 0.305", "1.39 | 6.58 | 2.475 | 0.633", "1.53 | 7.25 | 3.364 | 1.455", "1.66 | 7.85 | 4.626 | 2.668"]}, "host_crystal": {"primitive_cell_Å": ["0.0000 3.0398 0.0000", "-1.3888 0.0000 5.6410", "6.1283 -1.5199 0.0022"], "supercell_matrix": [[-2, -2, -1], [-4, 1, 0], [1, -1, -2]], "nearest_image_Å": 12.6, "means_over_directions_in_r²SCAN": {"optical_permittivity": 3.78, "static_permittivity": 11.0, "mean_longitudinal_optical_phonon_meV": 80}, "masses_of_one_band_and_valley_in_HSE06": {"electron": {"density_of_states": 0.27, "harmonic_mean": 0.27}, "hole": {"density_of_states": 3.7, "harmonic_mean": 3.6}}}, "notes_on_the_results": {"notes_with_values_in_HSE06_unless_they_name_another_method": ["At the other charge's structure Te_O(+2) has a lower electronic state than the one whose values are given: by 0.20 eV in HSE06 (net spin 2 μB), 0.35 eV in DD-r²SCAN (net spin 2 μB), 0.25 eV in HISS (net spin 2 μB) and 0.19 eV in r²SCAN (net spin 2 μB).", "Te_O(+1) is never the lowest charge (a negative U), by at least 0.11 eV: +2 and 0 are equal at 2.20 eV from the valence band's edge.", "In HSE06, DD-r²SCAN and HISS an atom moves by over 0.6 Å, so one straight vibration describes the change only roughly.", "In DD-r²SCAN and HISS the level stops moving along the line before it reaches the valence band. An excited state, which an extended curve may follow, or other motions could still take it there, so this doesn't show that holes are captured slowly."]}, "run_times": ["HSE06 relaxation and search for lower electronic states in our DFT code, 3 runs (170 atoms): 21 to 37 s each on one H200.", "HSE06 in our DFT code: both charges' relaxations, the points of both curves, and the searches for lower electronic states (170 atoms): 233 s on one H200.", "HSE06 relaxation of the perfect supercell, and band edges in the primitive cell, in our DFT code (170 atoms): 19 s on one H200.", "HSE06 electron–phonon couplings with the band edges in our DFT code (170 atoms): 143 s on one H200.", "DD-r²SCAN in our DFT code: both charges' relaxations, the points of both curves, and the searches for lower electronic states (170 atoms): 333 s on one H200.", "DD-r²SCAN relaxation of the perfect supercell, and band edges in the primitive cell, in our DFT code (170 atoms): 17 s on one H200.", "HISS in our DFT code: both charges' relaxations, the points of both curves, and the searches for lower electronic states (170 atoms): 285 s on one H200.", "HISS relaxation of the perfect supercell, and band edges in the primitive cell, in our DFT code (170 atoms): 51 s on one H200.", "r²SCAN in our DFT code: both charges' relaxations, the points of both curves, and the searches for lower electronic states (170 atoms): 1,916 s on 32 vCPUs (Intel Xeon).", "r²SCAN relaxation of the perfect supercell, and band edges in the primitive cell, in our DFT code (170 atoms): 20 s on 32 vCPUs (AMD EPYC)."]}